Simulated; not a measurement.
{"formula": "Ba5Ga5Sb", "space_group": "P-6m2", "property": "electric field gradients and quadrupole couplings", "method": {"name": "r²SCAN", "program": "dft", "known_error": "In our tests on 74 crystals, 83 quadrupole couplings of various elements lay typically 10% from the measured ones, and within 25% four times in five, though small ones can be far off."}, "notes": ["The gradients are for atoms at rest. Vzz is the tensor's principal value of largest size. A coupling is the size of eQVzz/h, for the isotope's tabulated quadrupole moment Q (Stone, IAEA, INDC(NDS)-0833, 2021). A site's number counts its element's sites in the structure's order.", "Spin–orbit coupling is left out, which can move the gradients at and beside Sb. In our tests it moved some heavy elements' by next to nothing, and Bi's in Bi₂Se₃ by over half."], "structure": {"cell": {"a": 5.991, "c": 10.937}, "sites": [["Ba", "1a", 0, 0, 0], ["Ba", "2h", "1/3", "2/3", 0.3283], ["Ba", "2i", "2/3", "1/3", 0.2177], ["Ga", "2g", 0, 0, 0.3251], ["Ga", "3k", 0.8192, 0.1808, 0.5], ["Sb", "1c", "1/3", "2/3", 0]], "relaxed_in": "r²SCAN", "starting_structure": "a calculated one, made by putting other elements into a structure from the Materials Project or the Crystallography Open Database and relaxing it with the learned potential PET-OMat"}, "values": {"sites": {"Ba1": {"Vzz_1e21_V_per_m2": -6.94, "asymmetry": 0.0, "isotope": "137Ba", "quadrupole_coupling_size_MHz": 39.6, "highest_NQR_line_MHz": 19.8}, "Ba2": {"Vzz_1e21_V_per_m2": 0.75, "asymmetry": 0.0, "isotope": "137Ba", "quadrupole_coupling_size_MHz": 4.29, "highest_NQR_line_MHz": 2.15}, "Ba3": {"Vzz_1e21_V_per_m2": -5.38, "asymmetry": 0.0, "isotope": "137Ba", "quadrupole_coupling_size_MHz": 30.7, "highest_NQR_line_MHz": 15.4}, "Ga1": {"Vzz_1e21_V_per_m2": -0.56, "asymmetry": 0.0, "isotope": "69Ga", "quadrupole_coupling_size_MHz": 2.3, "highest_NQR_line_MHz": 1.15}, "Ga2": {"Vzz_1e21_V_per_m2": -4.26, "asymmetry": 0.42, "isotope": "69Ga", "quadrupole_coupling_size_MHz": 17.6, "highest_NQR_line_MHz": 9.06}, "Sb": {"Vzz_1e21_V_per_m2": -1.5, "asymmetry": 0.0, "Vzz_axis": "along c (towards a neighbouring Ba)", "isotope": "121Sb", "quadrupole_coupling_size_MHz": 19.7, "highest_NQR_line_MHz": 5.92}}}, "ground_state": {"method": "r²SCAN", "program": "dft", "energy_above_hull_meV_per_atom": 16, "magnetic_order": "none"}, "notes_on_the_results": {"notes": ["By Löwdin's projections, Sb's p orbital along the axis of Vzz holds 1.28 electrons, and the two across it 1.30 each on average. These counts move charge from anions to cations, so they compare only between sites with like neighbours, and to about 0.03 electron. In our tests an imbalance of under 0.2 electron followed the gradient poorly.", "At Ba1, Ba2, Ba3, Ga1 and Ga2, a coarser mesh of k-points may change the gradient by up to a quarter, or by 0.04 × 10²¹ V/m² where it is small."]}, "run_times": {"this_property": ["r²SCAN single point with electric field gradients (11 atoms, 726 k-points): 10 s on 16 vCPUs (AMD EPYC).", "r²SCAN single point with electric field gradients (11 atoms, 405 k-points): 36 s on 4 vCPUs (AMD EPYC).", "r²SCAN single point (11 atoms, 405 k-points): 49 s on 4 vCPUs (AMD EPYC).", "Together these used 8.3 vCPU-minutes."]}}